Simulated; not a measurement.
{"formula": "Y5Pd2Sn", "space_group": "I4/mcm", "property": "plasma frequency and Fermi velocity", "method": {"name": "r²SCAN", "program": "The DFT code and BoltzTraP2 26.3.1", "known_error": "In our tests on 28 metals, its plasma frequencies missed the measured ones by 13% in the median and were mostly too high, most of all in the magnets Fe and FeSn, at 1.7 and 2.6 times the measured."}, "notes": ["BoltzTraP2 interpolated the bands from 851 irreducible k-points. The sums over the Fermi surface are at 300 K, without spin–orbit coupling. The plasma frequency is Drude's, unscreened. All electrons are taken to have one mean free path λ, which isn't calculated. Correlations that make electrons heavier are left out."], "structure": {"cell": {"a": 7.829, "c": 13.519}, "sites": [["Y", "4c", 0, 0, 0], ["Y", "16l", 0.1574, 0.6574, 0.1419], ["Pd", "8h", 0.3656, 0.8656, 0], ["Sn", "4a", 0, 0, 0.25]], "relaxed_in": "r²SCAN", "starting_structure": "a calculated one from the Alexandria database"}, "values": {"plasma_frequency_eV": 1.9, "rms_fermi_velocity_1e5_m_per_s": 2.0, "resistivity_times_mean_free_path_1e-16_ohm_m2": 30.0, "lowest_plasma_frequency_eV": 1.84, "highest_plasma_frequency_eV": 2.03, "resistivity_times_mean_free_path_along_best_axis_1e-16_ohm_m2": 28.5, "resistivity_times_mean_free_path_along_worst_axis_1e-16_ohm_m2": 30.8}, "ground_state": {"method": "r²SCAN", "program": "dft", "energy_above_hull_meV_per_atom": 17, "magnetic_order": "none"}, "notes_on_the_results": {"notes": ["The plasma frequency is 1.84 eV in the ab plane and 2.03 along c, with a root mean square of 1.90. On their own k-mesh, these sums have 0.89 states per eV and atom at the Fermi level.", "The resistivity times λ is 30.8 × 10⁻¹⁶ Ω m² in the ab plane and 28.5 along c, with a harmonic mean of 30.0."]}, "run_times": {"this_property": ["r²SCAN single point with band energies, 9 runs (16 atoms, 5×5×5 k-mesh): from 11 s (bands at 27 k-points) to 44 s (bands at 320 k-points) on 16 vCPUs (AMD EPYC), summing to 4.5 min.", "BoltzTraP2, band interpolation and Boltzmann transport, 5 runs (16 atoms): from 2 s (10 bands, 66 irreducible k-points) to 9 s (10 bands, 851 irreducible k-points) on 4 vCPUs (AMD EPYC), summing to 21 s.", "Together these used 74 vCPU-minutes."]}}